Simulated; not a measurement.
{"formula": "K2WO3S", "space_group": "C2/m", "property": "refractive index and optical absorption", "method": {"name": "r²SCAN by independent particles, moved to HSE06's gap, without excitons, local fields, phonons or spin–orbit coupling", "program": "dft", "known_error": "In our tests on 54 crystals with direct gaps over 1.2 eV, it missed the refractive index measured below the gap by 3% on average, while Abbe numbers were about a quarter too high, and absorption near the edge was often only half the measured."}, "notes": ["If p, d or f levels of W form a band edge, spin–orbit coupling mixes them, which can brighten a weak or forbidden transition, though not one that parity forbids, and can shrink the spread between polarisations.", "The onsets share the error of HSE06's gap. In our tests on 35 oxides of early transition metals to which it gave over 4 eV, HSE06's gap was always wider than the measured one, mostly an edge of absorption, by 1.0 eV on average.", "Coordinates of k are in the reciprocal axes of the conventional cell.", "The remaining notes are on the crystal's structure and ground state.", "In a wide-gap oxide of Ti, V, Nb, Ta, Mo or W, the gap in r²SCAN is typically 0 to 15% below the measured edge of absorption, by our tests."], "values": {"refractive_index_at_long_wavelengths": 1.85, "electronic_permittivity": 3.41, "refractive_index_at_589_nm": 1.89, "refractive_index_at_589_nm_by_polarisation": {"along b": 1.83, "at 22° from c": 1.83, "at 42° from a": 2.01}, "birefringence_at_long_wavelengths": 0.145, "birefringence_at_589_nm": 0.179, "abbe_number": 26, "onset_of_direct_absorption_at_1_per_μm_eV": 4.81, "onset_above_band_gap_eV": 0.18, "onset_of_direct_absorption_at_10_per_μm_eV": 4.98, "direct_absorption_at_589_nm_per_μm": 0, "efficiency_of_an_ideal_solar_cell_0.5_μm_thick_by_direct_absorption_percent": 0.0}, "structure": {"cell": {"a": 12.967, "b": 6.164, "c": 7.638, "beta": 109.44}, "sites": [["K", "4i", 0.0091, 0, 0.2977], ["K", "4i", 0.328, 0, 0.7652], ["W", "4i", 0.3492, 0, 0.2888], ["O", "4i", 0.4494, 0, 0.1795], ["O", "8j", 0.1347, 0.2656, 0.5706], ["S", "4i", 0.1799, 0, 0.0797]], "relaxed_in": "r²SCAN", "starting_structure": "a calculated one from the Materials Cloud three-dimensional crystals database, as copied in the data set Massive Atomic Diversity"}, "ground_state": {"method": "r²SCAN", "program": "dft", "energy_above_hull_meV_per_atom": 0, "magnetic_order": "none"}, "notes_on_the_results": {"notes": ["Every transition is moved up by 0.77 eV, which makes the least direct gap 4.63 eV, as in HSE06. That is also its band gap.", "The transition across r²SCAN's least direct gap, at the zone-boundary point k = (1, 0, 0), is forbidden or nearly so: its Kane energy 2|p|²/m is under 0.01 eV. The first transition at that point whose mean Kane energy is 1 eV or more lies 0.58 eV higher.", "Some polarisation reaches 1 per μm at 4.76 eV, and at 5.08 eV all of them do, a spread of 0.32 eV. The first polarisation lies at 42° from a and the last at 34° from c, 79° apart.", "Up to 12 eV, the mean ε₂, smoothed, has peaks of 6.7 at 5.5 eV, 5.2 at 8.4 eV and 3.7 at 10.2 eV."]}, "run_times": {"this_property": ["HSE06 single point with band energies (14 atoms, 3×3×3 k-mesh, bands at 7 k-points): 24 s on 16 vCPUs (AMD EPYC).", "r²SCAN single point with independent-particle optics, 2 runs (14 atoms, 60 k-points): 19 s (1 k-point for the optics, 40 empty bands) and 4.7 min (66 empty bands) on 4 vCPUs (AMD EPYC).", "Together these used 26 vCPU-minutes."]}}